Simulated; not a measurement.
{"formula": "Ba2OF2", "space_group": "Ibam", "property": "band gap", "method": {"name": "HSE06, without phonons or spin–orbit coupling, but for the values that name the coupling", "program": "dft", "known_error": "In our tests on crystals other than halides to which it gave 4 to 6 eV, HSE06 missed 14 measured band gaps by 0.4 eV on average, nearly always too narrow, and 28 edges of absorption by as much, either way."}, "notes": ["Coordinates of k are in the reciprocal axes of the conventional cell."], "values": {"band_gap_eV": 4.83, "gap_type": "direct", "valence_top_at": "Γ", "conduction_bottom_at": "Γ", "least_direct_gap_eV": 4.83, "band_gap_with_spin_orbit_eV": 4.83}, "structure": {"cell": {"a": 6.953, "b": 9.904, "c": 6.427}, "sites": [["Ba", "8j", 0.2278, 0.1088, 0], ["O", "4a", 0, 0, 0.25], ["F", "8j", 0.1135, 0.362, 0]], "relaxed_in": "r²SCAN", "starting_structure": "a calculated one from the Open Quantum Materials Database"}, "ground_state": {"method": "r²SCAN", "program": "dft", "energy_above_hull_meV_per_atom": 96, "band_gap_eV": 3.89, "magnetic_order": "none"}, "notes_on_the_results": {"notes": ["The valence bands are as high at a point near k = (0.33, 0, 0), to within 0.01 eV.", "Spin–orbit coupling doesn't change the gap in r²SCAN on this structure, and so is taken not to change HSE06's.", "The remaining notes are on the crystal's structure and ground state.", "Another structure of this formula, one from Alexandria in space group Ibam too but with its atoms arranged differently, lies 21 meV per atom below the crystal."]}, "run_times": {"this_property": ["HSE06 single point with band energies (10 atoms, 3×3×3 k-mesh, bands at 6 k-points): 16 s on 16 vCPUs (Intel Xeon).", "r²SCAN+SOC single point with band energies (10 atoms, 48 k-points, with a search for the band edges over many further k-points): 16 s on 16 vCPUs (Intel Xeon).", "Together these used 8.5 vCPU-minutes.", "Of these, the runs added for a study of the band edges with spin–orbit coupling (methods run: r²SCAN+SOC) used 4.3 vCPU-minutes.", "A calculation may also rest on runs that weren't added for it."]}}